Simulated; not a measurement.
{"formula": "CuScOS", "space_group": "R-3m", "property": "spin–orbit splittings at the band edges", "method": {"name": "r²SCAN with spin–orbit coupling", "program": "dft", "known_error": "In our tests on 11 semiconductors with no atom heavier than tellurium, r²SCAN's split-off energies were typically 5% under the measured ones (in Carrier and Wei, arXiv:cond-mat/0403409), while its gaps are usually too narrow, and its spin splittings have had only one test against measurement (Sakano et al., arXiv:1205.3005)."}, "notes": ["The bands, and so the gap, were made self-consistent with spin–orbit coupling, with no atom moved.", "The crystal has an inversion, which with time reversal keeps every level twofold, so no band's spins are split.", "Coordinates of k are in the reciprocal axes of the conventional cell.", "The remaining notes are on the crystal's structure and ground state.", "r²SCAN puts Cu's and Ag's filled d levels too high, so such a compound's gap is typically 0.6 to 1.1 eV too narrow, and can close."], "values": {"r²SCAN_gap_without_the_coupling_eV": 1.38, "r²SCAN_gap_with_the_coupling_eV": 1.38, "valence_top_at": "zone-boundary point k = (0, 0, 1.5)", "conduction_bottom_at": "near k = (0.32, 0.32, 0)", "valence_spin_splitting_meV": 0, "valence_spin_splitting_coefficient_α_eV_Å": 0, "conduction_spin_splitting_meV": 0, "conduction_spin_splitting_coefficient_α_eV_Å": 0}, "structure": {"cell": {"a": 3.626, "c": 28.661}, "sites": [["Cu", "6c", 0, 0, 0.1919], ["Sc", "6c", 0, 0, 0.3786], ["O", "6c", 0, 0, 0.3056], ["S", "6c", 0, 0, 0.1074]], "relaxed_in": "r²SCAN", "starting_structure": "a calculated one from the Alexandria database"}, "ground_state": {"method": "r²SCAN", "program": "dft", "energy_above_hull_meV_per_atom": 50, "magnetic_order": "none"}, "notes_on_the_results": {"notes": ["Without the coupling, neither edge is a threefold level that lies clear of the other bands, so no split-off energy is given."]}, "run_times": {"this_property": ["r²SCAN+SOC single point with band energies (8 atoms, 100 k-points, with a search for the band edges over many further k-points): 8 s on 16 vCPUs (AMD EPYC)."]}}